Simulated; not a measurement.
{"formula": "Bi2ScAlO6", "space_group": "P2_1/c", "property": "Seebeck coefficient against doping and temperature", "of": {"carriers": "holes"}, "method": {"name": "Boltzmann equation at a constant relaxation time, on r²SCAN's bands with spin–orbit coupling", "program": "The DFT code and BoltzTraP2 26.3.1", "known_error": "In our only tests with gaps over 1 eV in r²SCAN, on three oxides and TiCoSb, whose gaps reach 2.2 eV, it fell short of all 14 measured coefficients, typically by a third."}, "notes": ["BoltzTraP2 interpolated the bands from 332 k-points that symmetry leaves distinct, and misses further points near the edges by about 3 meV.", "Each mass is that of one parabolic band with as many holes and the same conductivity or Seebeck coefficient.", "The values without an axis are for grains of all orientations side by side. In so low a symmetry the axes are the conductivity's principal ones, which are found anew at each doping and temperature.", "While one sign of carrier conducts, the coefficient depends on how the relaxation time changes with energy, and not on its length. The second set of values has scattering in proportion to the density of states, which in doped crystals missed measurements by more, nearly always falling short, and sometimes had the wrong sign.", "The highest power factor is sought among the dopings of 10¹⁷ to 10²¹ per cm³ that give the coefficient the carriers' own sign, and leave the Fermi level within 0.5 eV of the gap.", "Doping only moves the Fermi level in the static crystal's bands, which is crude at 10²¹ per cm³. Phonon drag and polarons are left out, and whether the crystal can be so doped or so heated isn't calculated.", "The remaining notes are on the crystal's structure and ground state.", "With spin–orbit coupling a gap in r²SCAN is usually too narrow, so it needn't be nearer the real one than the gap without."], "values": {"net_doping_per_cm3": [1e+18, 1e+19, 1e+20, 1e+21], "seebeck_coefficient_microvolt_per_K": {"300 K": [600, 403, 212, 72], "600 K": [695, 497, 302, 129], "900 K": [748, 550, 352, 166]}, "seebeck_coefficient_with_scattering_by_density_of_states_microvolt_per_K": {"300 K": [543, 347, 161, 28], "600 K": [631, 433, 238, 70], "900 K": [684, 485, 289, 107]}, "seebeck_coefficient_by_axis_microvolt_per_K": {"best conducting": {"300 K": [600, 402, 213, 74], "600 K": [699, 501, 306, 136], "900 K": [755, 557, 360, 174]}, "second": {"300 K": [603, 405, 211, 72], "600 K": [693, 495, 300, 128], "900 K": [745, 546, 349, 163]}, "third": {"300 K": [599, 401, 212, 65], "600 K": [686, 488, 292, 111], "900 K": [732, 533, 336, 146]}}, "conductivity_over_relaxation_time_1e18_per_ohm_m_s": {"300 K": [0.022, 0.22, 2.1, 18], "600 K": [0.019, 0.19, 1.9, 16], "900 K": [0.016, 0.16, 1.6, 14]}, "conductivity_over_relaxation_time_by_axis_1e18_per_ohm_m_s": {"best conducting": {"300 K": [0.034, 0.34, 3.4, 29], "600 K": [0.03, 0.3, 3.0, 27], "900 K": [0.026, 0.26, 2.6, 24]}, "second": {"300 K": [0.017, 0.17, 1.7, 14], "600 K": [0.015, 0.15, 1.4, 12], "900 K": [0.012, 0.12, 1.2, 11]}, "third": {"300 K": [0.014, 0.14, 1.4, 11], "600 K": [0.012, 0.12, 1.1, 9.4], "900 K": [0.0093, 0.093, 0.91, 7.6]}}, "fermi_level_below_the_valence_band_top_eV": {"300 K": [-0.12, -0.05, 0.01, 0.14], "600 K": [-0.29, -0.17, -0.05, 0.12], "900 K": [-0.49, -0.31, -0.13, 0.08]}, "conductivity_mass_in_electron_masses": {"300 K": [1.3, 1.3, 1.3, 1.6], "600 K": [1.5, 1.5, 1.5, 1.7], "900 K": [1.8, 1.8, 1.8, 2.0]}, "seebeck_mass_in_electron_masses": {"300 K": [2.3, 2.3, 2.3, 2.5], "600 K": [2.4, 2.4, 2.4, 2.5], "900 K": [2.4, 2.4, 2.4, 2.4]}, "highest_power_factor_over_relaxation_time_1e10_W_per_m_K2_s": {"300 K": 11, "600 K": 27, "900 K": 39}, "doping_at_that_power_factor_per_cm3": {"300 K": 3e+20, "600 K": 7e+20, "900 K": 1e+21}, "seebeck_coefficient_at_that_power_factor_microvolt_per_K": {"300 K": 140, "600 K": 152, "900 K": 169}, "gap_of_these_bands_eV": 2.53}, "structure": {"cell": {"a": 5.446, "b": 5.612, "c": 9.506, "beta": 124.83}, "sites": [["Bi", "4e", 0.2433, 0.0428, 0.7508], ["Sc", "2a", 0, 0, 0], ["Al", "2d", 0.5, 0, 0.5], ["O", "4e", 0.1676, 0.1923, 0.4555], ["O", "4e", 0.2693, 0.7126, 0.456], ["O", "4e", 0.3513, 0.0238, 0.2615]], "relaxed_in": "r²SCAN", "starting_structure": "a calculated one from the Alexandria database"}, "ground_state": {"method": "r²SCAN", "program": "dft", "energy_above_hull_meV_per_atom": 65, "magnetic_order": "none"}, "notes_on_the_results": {"notes": ["The bands have a gap of 2.53 eV, against a gap of 3.11 eV without spin–orbit coupling.", "Within 0.3 eV of their top, the valence bands have maxima at a point near k = (0, 0.33, 0) (2 valleys). Here k is in the reciprocal axes of the conventional cell. Valleys with a barrier of under 15 meV between them count as one.", "The remaining notes are on the crystal's structure and ground state.", "Without spin–orbit coupling, a wide gap in r²SCAN of an oxide of Bi is typically within about 10% of the measured edge of absorption."]}, "run_times": {"this_property": ["r²SCAN+SOC single point with band energies, 4 runs (20 atoms, 36 k-points): from 26 s (bands at 124 k-points) to 56 s (bands at 55 k-points) on 16 vCPUs, summing to 2.9 min.", "BoltzTraP2, band interpolation and Boltzmann transport (20 atoms, 8 bands, 332 irreducible k-points): 5 s on 4 vCPUs (Intel Xeon).", "BoltzTraP2, band interpolation and search for valleys (20 atoms, 8 bands, 332 irreducible k-points): 3 s on 4 vCPUs (Intel Xeon).", "Together these used 47 vCPU-minutes."]}}